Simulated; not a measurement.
{"formula": "LaMg4Cu2", "space_group": "P4_2/mnm", "property": "orbital make-up of the electronic states", "method": {"name": "r²SCAN, with Löwdin's projections of the states", "program": "our DFT code", "known_error": "In our tests on 61 crystals, our DFT code and VASP agreed within 0.05 eV on a centre and 1 point on a share nine times in ten, but another choice of orbitals often changes a share by 10 to 60% of itself, and typically moves a centre by 0.1 eV, or by 0.3 for an early metal's d and 0.7 for a metal's p."}, "notes": ["Our DFT code projects the states on free atoms' orbitals, made orthogonal by Löwdin's method, and our own script averages over energy, so counts and shares are approximate.", "A shell's centre is the mean energy of the middle 80% of its filled states, over all its element's atoms, and its marks are the means around their 10% and 90% points. Its count includes its share of the bonds, so a formally empty shell has one too.", "Energies are from the Fermi level, and states are counted down to −12 eV, or −17 for La 5d. A shell may have gaps between its marks, so its centre is a mean and needn't be a level. Weight in a distant band can pull a mark far out, and the centre too.", "Densities of states are of both spins, and are converged to about 5%, except beside narrow peaks and in dips. Those at the Fermi level are averaged over about 0.1 eV, so beside a steep edge they take in its tail.", "The d shell of La is wide enough to take in part of the neighbours' states, so its weight in the filled states and at the Fermi level can be too high.", "The f shell of La is empty in the free atom, so its count is mixed in from other states, and its weight in the filled states and at the Fermi level depends much on the projection."], "caution": "Some of these results are doubtful; see the notes after them.", "structure": {"cell": {"a": 8.063, "c": 4.538}, "sites": [["La", "2a", 0, 0, 0], ["Mg", "8i", 0.1646, 0.5841, 0], ["Cu", "4f", 0.2711, 0.2711, 0]], "relaxed_in": "r²SCAN", "starting_structure": "a calculated one from the Alexandria database"}, "values": {"filled_shells": {"La 5d": {"electrons_per_atom": 2.8, "centre_eV": -1.71, "lower_mark_eV": -4.2, "upper_mark_eV": -0.2}, "La 4f": {"electrons_per_atom": 0.1, "centre_eV": -1.42, "lower_mark_eV": -3.2, "upper_mark_eV": -0.2}, "Cu 3d": {"electrons_per_atom": 9.8, "centre_eV": -3.11, "lower_mark_eV": -3.4, "upper_mark_eV": -2.8}}, "states_at_the_fermi_level_per_eV_per_atom": 0.47, "mean_states_per_eV_per_atom_in_ranges_from_the_fermi_level": {"−1.5 to 0 eV": 0.47, "−0.3 to 0 eV": 0.56, "0 to 0.3 eV": 0.48, "0 to 1.5 eV": 0.55}, "shares_at_the_fermi_level_percent": {"La 5d": 41, "Cu 3d": 3, "La 4f": 2, "the rest": 53}, "states_at_the_fermi_level_per_eV_per_atom_of_its_element": {"La 5d": 1.35, "La 4f": 0.08, "Cu 3d": 0.051}}, "ground_state": {"method": "r²SCAN", "program": "our DFT code", "energy_above_hull_meV_per_atom": 28, "magnetic_order": "none"}, "notes_on_the_results": {"notes": ["Within 1.5 eV of the Fermi level the density of states, per eV and atom and averaged over about 0.1 eV, is highest (0.74) at the upper end of that range. Within 1.5 eV of the Fermi level it is lowest (0.35) at −1.20 eV.", "The rest of the states lies in shells that aren't named, such as most elements' outer s, or in no orbital, as between the atoms. At the Fermi level it is so large that the named shells are a poor description. Most metals' empty p shells aren't projected on, so their neighbours' counts and shares take in part of that weight."]}, "run_times": {"this_property": ["Our DFT code, r²SCAN single point with density of states (14 atoms, 200 k-points, 960-point k-mesh for the density of states): 27 s on 16 vCPUs (AMD EPYC)."]}}